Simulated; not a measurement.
{"formula": "La2(SeO3)3", "space_group": "Pnma", "property": "point defect", "of": {"defect": "Y on La's site"}, "method": {"name": "r²SCAN supercell at one k-point, searched from several starting structures in PBEsol, corrected for its size, and set against HSE06's band edges", "program": "VASP 6.6.1, with our DFT code for the band edges and the permittivity, and pydefect 0.10.1 for the correction"}, "notes": ["Charges from +2 to −2 were calculated, in a supercell of 112 atoms whose images lie 11.1 Å apart. There, at one mean-value k-point, away from Γ, VASP relaxed 21 defect structures with PBEsol, and then, with r²SCAN, the best at each charge that the defect held. A relaxation stops, often at its first step in the second functional, once it is predicted to gain under 4 meV more in the first or 8 meV in the second, and that gain is counted. One that runs out of steps may have up to 50 meV left. The size correction (after Kumagai and Oba) uses a static permittivity of 11.0 to 12.3 by axis.", "O₂ is taken as no richer than at 1000 K and 1 bar, and all else is at 0 K.", "An electron that might trap itself beside it wasn't sought. This Y has its usual valence at a charge of 0, so at −2 the last electrons may be trapped on the host's atoms beside it. Only the nearest neighbours are listed, so longer bonds may be left out. HSE06 often makes so wide a gap too narrow, by a few tenths of an eV or, in the widest, by over 2 eV, so levels may lie further from one edge or both than is given, and one just inside the true gap may be missed. The edges' error also passes into the formation energies of charged states, and of those with a shallow or localised carrier.", "The remaining notes are on the crystal's structure and ground state.", "The gap in r²SCAN is typically 20 to 30% too narrow, by our tests."], "caution": "Some of these results are doubtful; see the notes after them.", "structure": {"cell": {"a": 8.476, "b": 14.327, "c": 7.1}, "sites": [["La", "8d", 0.1987, 0.0639, 0.1813], ["Se", "4c", 0.4572, 0.25, 0.408], ["Se", "8d", 0.0478, 0.1245, 0.68], ["O", "4c", 0.1565, 0.25, 0.0682], ["O", "8d", 0.0572, 0.6557, 0.7618], ["O", "8d", 0.0745, 0.0403, 0.8508], ["O", "8d", 0.1149, 0.575, 0.413], ["O", "8d", 0.2004, 0.0974, 0.534]], "relaxed_in": "r²SCAN", "starting_structure": "a measured one from the Crystallography Open Database"}, "values": {"host_band_gap_eV": 5.05, "stable_charges": [0], "further_charges_may_be_stable": true, "transition_levels": [], "formation_energy_with_fermi_level_at_valence_band_top_eV": {"0": 0.48}, "formation_energy_with_fermi_level_in_mid_gap_eV": 0.48, "growth_for_these_energies": {"favours_the_defect": "most", "chemical_potentials_from_elements_at_0_K_eV": {"Y": -8.03, "La": -8.06}, "in_equilibrium_with": ["solid Y₂(SeO₃)₃ (structure by analogy)"]}}, "ground_state": {"method": "r²SCAN", "program": "our DFT code", "energy_above_hull_meV_per_atom": 0, "magnetic_order": "none"}, "notes_on_the_results": {"notes": ["Aligned by the mean electrostatic potential, HSE06's valence-band top lies 0.59 eV below r²SCAN's, and its conduction-band bottom 0.42 eV above r²SCAN's, whose gap is 4.04 eV with the supercell's settings. Unless it is said below, a deep level stays put while those edges move, so its depth changes by that edge's shift.", "At a charge of 0, it has 9 O at 2.37 to 2.72 Å, where La had 10 O at 2.48 to 2.81 Å (of which 1 O is now 3.23 Å away). At a charge of −2, it has 9 O at 2.22 to 2.68 Å, where La had 10 O at 2.48 to 2.81 Å (of which 1 O is now 3.70 Å away), and 2 O atoms have moved 1.4 to 1.6 Å off their sites. At a charge of +1 the defect has the localised hole. 31% of its orbital is on one O, with 45% in all on four more O and 15% on one Se nearby. The first O's bond to Se, of 1.69 Å, hardly changes, its bond to La, of 2.51 Å, lengthens by 0.06 Å, and its bond to Y, of 2.52 Å, lengthens by 0.34 Å.", "At a charge of +2 it or the atoms near it can rearrange, but the best such structure that was found misses being stable by 0.04 eV where it comes nearest: it has 8 O at 2.31 to 2.66 Å, where La had 10 O at 2.48 to 2.81 Å (of which 2 O are now 3.34 to 3.49 Å away), and lies 0.5 Å off the site, and one O atom has moved 1.4 Å off its site, and two O have formed a bond of 1.44 Å.", "The following capture's numbers are only for information, and aren't settled, since the energy of one of its two charges isn't. At a charge of −2 the defect can capture a hole from the valence-band top, which frees 3.28 eV. The atoms then move, by 12.2 amu^½ Å in mass-weighted distance, and give 1.17 eV to phonons, so the emission peaks at 2.11 eV. Of that relaxation, 0.29 eV is the correction for the cell's size, mostly for the ions' polarisation beyond it. The motion and its forces are only those within the cell. By the forces that set off that motion, the phonons' mean energy is 49 meV, and so the Huang–Rhys factor is 24. That makes the band 0.56 eV wide at half its height in the cold, and 0.65 eV at 300 K. The two states' parabolas cross 0.96 eV up, which is the classical barrier to capture without light. Any error in HSE06's gap passes into these energies. This capture is at the level (−1/−2), 3.28 eV above the valence-band top and 1.78 eV below the conduction-band bottom. That isn't among the levels above, since the state at a charge of −1 misses being stable by 0.43 eV where it comes nearest. In that state, with one unpaired electron and 46% of the atoms' spin on one Se, it has 9 O at 2.21 to 2.67 Å, where La had 10 O at 2.48 to 2.81 Å (of which 1 O is now 3.37 Å away), and 3 O atoms have moved 0.7 to 0.9 Å off their sites.", "At a charge of −2 at least one starting structure didn't settle, or rearranged the whole cell, and is left out. Much of the conduction-band bottom lies on La, whose 4f levels r²SCAN misplaces, so the defect's levels are less sure than usual.", "At a charge of −2, but for the move of the conduction-band bottom to HSE06's, electrons are bound hardly more deeply than in the perfect crystal, if at all, and may lie on the host. So that charge isn't counted. A hole traps itself beside it by 0.75 eV, and in the perfect crystal by 0.65 eV, so the defect hardly binds it, and the energy and levels at a charge of +1 aren't counted. Whether a charge more negative than 0 is stable isn't known, since that turns on an energy that this method can't give.", "These numbers aren't settled, and are only for information. With the Fermi level at the valence-band top, the formation energy came out at −0.23 eV at a charge of +2, −0.27 eV at +1, 4.62 eV at −1 and 7.90 eV at −2. A localised carrier's energy is from an orbital of the distorted cell without it, and moves with its band edge from r²SCAN to HSE06. Counted from the valence-band top, the runs put the level (+1/0) at 0.75 eV and the level (0/−2) at 3.71 eV.", "The remaining notes are on the crystal's structure and ground state.", "Learned potentials relaxed some other structures of this formula and put them higher, and DFT didn't calculate them, so one may still be lower."], "on_the_method": {"known_error": "This sort of defect wasn't checked systematically, but donors' levels deeper than 0.1 eV were 0.4 eV from measured ones on average, and anion vacancies' 0.6 eV; formation energies were 0.5 eV off for Schottky and Frenkel pairs, nearly all in halides, and a like calculation of neutral oxygen vacancies was 0.8 eV off."}}, "run_times": {"this_property": ["Our DFT code, r²SCAN single point (56 atoms, 12 k-points): 23 s on 4 vCPUs (AMD EPYC).", "Our DFT code, HSE06 single point with band energies (56 atoms, 8 k-points, bands at 1 k-point): 6.2 min on 32 vCPUs (AMD EPYC).", "Our DFT code, r²SCAN single point with band energies (56 atoms, 24 k-points, bands at 4 k-points): 18 s on 16 vCPUs (AMD EPYC).", "Our DFT code, r²SCAN DFPT Γ-point phonons, permittivity and Born charges with their ground state (56 atoms, 12 k-points, further k-points of its own for the field's response): 3.9 min on 16 vCPUs (AMD EPYC).", "pydefect, finite-size charge corrections, 36 runs: 2 to 9 s each on 4 vCPUs, summing to 1.7 min.", "Its runs, timed or not, include those on the perfect crystal, and any on an element, but not those behind its hull of competing phases."]}}